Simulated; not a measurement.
{"formula": "Tl3VS4", "space_group": "I-43m", "property": "the gap and the moments in a hybrid functional", "method": {"name": "a hybrid functional, starting from the crystal as relaxed in r²SCAN+rVV10", "program": "dft", "settings": {"hybrid": "r2SCANh"}, "run_in": "r²SCANh", "as_run": ["The DFT code calculated the crystal as relaxed in r²SCAN+rVV10, with no atom moved, in r²SCANh, which has 10% exact exchange at every range, with the rest of exchange and correlation from r²SCAN."], "in_general": "Bands and any moments are made self-consistent in the hybrid from the ground state's magnetic order, with atoms held and without spin–orbit coupling. The less a crystal screens, the more exact exchange it needs. In our tests against 125 nonmagnetic solids' measured gaps, HSE06 was mostly nearer where PBE0 gave under 5 eV, which averaged 0.5 too wide. PBE0 was nearer above. Beyond 6.5 eV both fell short. The DFT code gives the levels and the moments, and our own scripts find the band edges among them.", "caveats": ["Spin–orbit coupling, which is left out, may narrow this gap. In our tests on 202 insulators with thallium, pooled over methods from PBE and r²SCAN to hybrids and G₀W₀, it took 0.15 eV off the gap in the median, and up to 1.0."]}, "notes": ["The DFT code calculated the crystal as relaxed in r²SCAN+rVV10, with no atom moved, in r²SCANh, which has 10% exact exchange at every range, with the rest of exchange and correlation from r²SCAN."], "structure": {"cell": {"a": 7.503}, "sites": [["Tl", "6b", 0, 0.5, 0.5], ["V", "2a", 0, 0, 0], ["S", "8c", 0.1657, 0.1657, 0.1657]], "relaxed_in": "r²SCAN+rVV10", "starting_structure": "a measured one from the Crystallography Open Database"}, "values": {"band_gap_by_r²SCANh_in_eV": 2.7}, "notes_on_the_results": {"notes": ["Band gap (r²SCANh): 2.70 eV, direct, at N. Spin–orbit coupling, which is left out, may narrow this gap. In our tests on 202 insulators with thallium, pooled over methods from PBE and r²SCAN to hybrids and G₀W₀, it took 0.15 eV off the gap in the median, and up to 1.0. r²SCAN+rVV10's own gap is 2.11 eV, and direct."]}, "run_times": {"this_calculation": ["r²SCANh single point (8 atoms, 4×4×4 k-mesh): 9 s on 16 vCPUs (AMD EPYC)."]}}